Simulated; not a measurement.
{"material": "amorphous As₄₆Sb₁₈Se₃₆", "family": "selector and phase-change alloys", "design": {"base": "As", "second": "Sb", "second_percent": 18, "third": "Se", "third_percent": 36, "fourth": null, "fourth_percent": 0}, "nominal_atomic_percent": {"As": 46.0, "Sb": 18.0, "Se": 36.0}, "method": "One cell of this glass, which learned potentials quenched from the melt and DFT then relaxed. One cell's values scatter about the glass's. The melts were cooled under a load, which was chosen to bring six trial glasses near their measured densities. So fast a quench leaves more disorder than a real glass has, and the composition may really crystallise or unmix. VASP then calculated the cells in r²SCAN+rVV10 at one k-point, without spin. A cell counts as relaxed if no force is over 0.15 eV/Å. A learned potential proposes how the ions follow a strain or a field, and directions in which it slides are pinned. That can leave one cell's modulus a fifth too high. The moduli are Voigt's averages, an upper bound. Neighbours are counted within 0.4 Å of the sum of their covalent radii but not across four-membered rings, and their means are over the atoms. The mean bond length averages each kind of bond's median. The formation energy is from the elements' crystals and molecules, whose runs had their own cutoff and k-meshes, with no correction. The electrons' responses are plain r²SCAN's. The spectrum is of independent electrons on a finer mesh, with the empty bands raised by HSE06's shift. Tauc's line is fitted where α is 100,000 to 400,000 per cm. The index is at 1550 nm, from that spectrum alone. The index leaves out the defects' absorption, below the Tauc gap or under 0.25 eV in r²SCAN. A nearly gapless cell's index can be a fifth from the others'.", "check_against_measurements": {"summary": "Against measurements on chalcogenide films and glasses, this method's mean error, and its root-mean-square error in a change, were: density 3% low and 4% (32 cases, and 1 with no value); Young's modulus 14% low and 20% (32 cases); index 7% high and 11% (18 cases); dielectric constant κ 4% high and 24% (8 cases, and 2 with no value); Tauc gap 22% low and 29% (27 cases). Over amorphous materials of all sorts, they were 1% high and 2% for 50 bond lengths, and 1% high and 13% for 53 coordination numbers. Between like materials the Tauc gap did no better than predicting no change. There were too few cases to judge dielectric constant κ. No formation energy or thermal conductivity was compared.", "properties": {"density": {"bar": "met", "least_change_taken_as_resolved": "10%"}, "Young's modulus": {"bar": "missed, with an error in a change of 20%, against a bar of 13% and 44% for predicting no change", "least_change_taken_as_resolved": "22%"}, "refractive index": {"bar": "missed, with an error in a change of 11%, against a bar of 3.5% and 22% for predicting no change", "least_change_taken_as_resolved": "13%"}, "mean bond length": {"bar": "missed, with an error in a change of 2.7% among films, against a bar of 2% and 22% for predicting no change", "least_change_taken_as_resolved": "4%"}, "mean coordination number": {"bar": "missed, with an error in a change of 13% (15% among films), against a bar of 10% and 69% for predicting no change", "least_change_taken_as_resolved": "17%"}}, "failed": {"Tauc gap, between like materials": "an error in a change of 29%, against a bar of 9% and 24% for predicting no change"}}, "atoms_in_the_cell": {"As": 46, "Sb": 18, "Se": 36}, "density_g_per_cm3": 4.95, "youngs_modulus_gpa": 22.502, "mean_coordination": 2.68, "mean_bond_length_angstrom": 2.549, "formation_energy_ev_per_atom": -0.015, "bulk_modulus_gpa": 17.154, "shear_modulus_gpa": 8.78, "failures": [], "structure_from_the_learned_potential": {"cubic_cell_side_angstrom": 14.134, "positions_angstrom": {"As": [[9.146, 3.24, 13.141], [4.115, 4.028, 11.748], [8.693, 1.656, 11.28], [12.685, 11.264, 4.1], [3.47, 14.114, 12.766], [12.125, 6.279, 7.004], [13.684, 7.342, 13.855], [7.643, 13.994, 12.644], [0.786, 1.328, 9.024], [0.087, 9.44, 12.644], [10.366, 5.301, 8.49], [6.143, 5.223, 12.479], [0.959, 8.425, 10.585], [11.378, 2.082, 6.523], [1.728, 6.392, 11.697], [3.302, 5.558, 10.005], [7.51, 3.471, 5.843], [4.414, 8.021, 7.4], [3.493, 10.576, 11.442], [5.108, 7.256, 9.668], [2.488, 6.502, 7.302], [9.783, 9.687, 5.858], [13.986, 4.625, 6.971], [3.256, 3.081, 8.255], [8.111, 1.853, 4.09], [4.039, 5.112, 2.987], [5.519, 11.329, 12.672], [13.149, 0.555, 10.598], [10.266, 0.764, 4.749], [9.351, 13.304, 6.464], [8.048, 10.589, 10.45], [4.111, 4.744, 6.573], [6.753, 5.614, 8.711], [9.825, 4.008, 6.453], [9.129, 3.545, 2.619], [2.717, 3.903, 4.745], [8.713, 7.177, 8.382], [11.207, 5.302, 4.865], [7.063, 4.542, 1.744], [6.773, 3.201, 13.825], [9.696, 1.79, 0.927], [12.886, 3.416, 5.082], [6.656, 12.633, 10.844], [14.069, 3.655, 9.202], [7.16, 9.842, 1.933], [2.399, 9.695, 13.528]], "Sb": [[12.061, 13.036, 8.858], [13.216, 9.342, 7.747], [8.29, 6.563, 0.485], [11.761, 8.3, 1.362], [3.735, 11.798, 2.428], [7.204, 11.74, 3.956], [2.784, 8.208, 3.528], [5.063, 11.671, 7.631], [11.685, 6.147, 12.401], [4.279, 1.839, 4.116], [6.889, 1.626, 7.828], [12.034, 2.238, 2.269], [1.924, 13.094, 6.284], [10.325, 13.98, 12.414], [11.699, 2.766, 10.082], [1.446, 1.568, 1.124], [12.077, 12.253, 0.52], [8.592, 10.968, 14.039]], "Se": [[1.229, 7.275, 5.433], [0.619, 10.965, 5.28], [2.175, 6.242, 1.957], [12.594, 3.703, 12.384], [5.926, 13.18, 2.196], [10.773, 5.735, 0.813], [3.412, 7.551, 12.931], [2.4, 12.744, 0.365], [14.066, 11.365, 9.196], [10.684, 9.976, 8.06], [4.121, 1.17, 7.017], [2.362, 14.112, 3.9], [1.7, 1.604, 12.639], [6.753, 9.314, 12.196], [4.918, 9.501, 1.219], [13.137, 14.008, 2.114], [4.93, 7.045, 4.285], [7.049, 10.1, 8.288], [13.973, 3.679, 1.291], [9.948, 12.052, 1.954], [13.004, 7.556, 9.82], [0.035, 0.675, 6.778], [5.157, 10.662, 5.157], [7.854, 5.044, 10.794], [10.546, 9.34, 13.421], [8.659, 7.494, 6.002], [3.111, 9.941, 7.985], [8.353, 7.943, 2.712], [3.819, 2.552, 1.482], [4.834, 2.48, 10.088], [11.825, 9.035, 4.72], [9.347, 0.539, 8.432], [13.611, 10.585, 1.943], [6.987, 13.713, 6.161], [2.609, 12.764, 10.955], [10.701, 11.991, 10.846]]}}, "structure_relaxed_by_dft": {"cubic_cell_side_angstrom": 14.17, "positions_angstrom": {"As": [[9.24, 3.28, 13.182], [4.195, 4.115, 11.799], [8.653, 1.61, 11.399], [12.812, 11.339, 4.192], [3.43, 0.111, 12.747], [12.198, 6.27, 6.941], [13.691, 7.376, 13.693], [7.654, 13.949, 12.765], [0.774, 1.29, 8.941], [14.092, 9.451, 12.397], [10.462, 5.332, 8.515], [6.223, 5.365, 12.504], [1.051, 8.332, 10.515], [11.415, 2.039, 6.55], [1.772, 6.415, 11.822], [3.323, 5.582, 10.049], [7.555, 3.418, 5.87], [4.452, 8.038, 7.389], [3.378, 10.744, 11.439], [5.139, 7.259, 9.693], [2.491, 6.549, 7.294], [9.84, 9.749, 5.981], [14.047, 4.599, 6.905], [3.27, 3.123, 8.26], [8.194, 1.816, 4.113], [4.041, 5.199, 2.822], [5.405, 11.487, 12.703], [13.219, 0.529, 10.636], [10.322, 0.703, 4.793], [9.335, 13.277, 6.526], [7.99, 10.62, 10.519], [4.156, 4.814, 6.567], [6.812, 5.628, 8.728], [9.862, 3.96, 6.525], [9.216, 3.548, 2.67], [2.804, 3.985, 4.682], [8.776, 7.219, 8.466], [11.182, 5.213, 4.856], [7.142, 4.605, 1.895], [6.868, 3.376, 13.913], [9.646, 1.788, 0.953], [12.889, 3.337, 5.05], [6.662, 12.716, 10.831], [14.103, 3.62, 9.143], [6.937, 9.373, 2.024], [2.154, 9.849, 13.47]], "Sb": [[12.092, 12.934, 8.972], [13.296, 9.27, 7.776], [8.398, 6.734, 0.815], [11.825, 8.089, 1.497], [3.633, 11.915, 2.291], [7.051, 11.471, 3.783], [2.828, 8.32, 3.417], [5.083, 11.685, 7.604], [11.658, 6.24, 12.309], [4.263, 1.824, 4.088], [6.943, 1.561, 7.817], [12.036, 2.2, 2.255], [1.926, 13.168, 6.221], [10.333, 14.021, 12.527], [11.75, 2.726, 10.027], [1.388, 1.632, 1.051], [12.038, 12.188, 0.654], [8.49, 10.895, 0.349]], "Se": [[1.307, 7.306, 5.37], [0.759, 10.963, 5.334], [2.128, 6.352, 1.865], [12.61, 3.804, 12.263], [5.882, 13.207, 2.211], [10.84, 5.661, 0.684], [3.408, 7.8, 12.901], [2.264, 12.919, 0.267], [14.111, 11.281, 9.293], [10.77, 9.877, 8.189], [4.222, 1.227, 7.053], [2.22, 0.147, 3.897], [1.696, 1.782, 12.615], [6.657, 9.464, 12.269], [4.696, 9.793, 1.052], [13.192, 14.024, 2.17], [5.004, 7.116, 4.085], [7.032, 10.081, 8.315], [13.91, 3.721, 1.272], [9.992, 12.081, 2.237], [13.175, 7.364, 9.705], [14.04, 0.499, 6.801], [4.961, 10.688, 5.14], [7.92, 5.04, 10.823], [10.551, 9.407, 13.758], [8.763, 7.516, 6.074], [3.136, 9.959, 8.009], [9.251, 7.876, 2.931], [3.846, 2.441, 1.472], [4.839, 2.532, 10.111], [11.886, 9.14, 4.777], [9.423, 0.466, 8.494], [13.701, 10.627, 2.045], [6.992, 13.724, 6.119], [2.618, 12.979, 10.879], [10.726, 11.977, 11.023]]}}, "run_times": ["melt and quench on a learned NEP in LAMMPS, and an anneal on PET-MAD-S 1.6, 6 runs (100 atoms): 1,048 to 1,310 s each on 4 vCPUs (AMD EPYC).", "r²SCAN+rVV10 relaxation in VASP, 6 runs (100 atoms): 766 to 1,375 s each on 16 vCPUs (AMD EPYC).", "r²SCAN response to a field in VASP, 3 runs (100 atoms): 1,735 to 6,197 s each on 16 vCPUs (AMD EPYC).", "r²SCAN+rVV10 force constants in VASP, 2 runs (100 atoms): 718 to 788 s each on 16 vCPUs (AMD EPYC).", "r²SCAN+rVV10 elastic constants in VASP, 5 runs (100 atoms): 767 to 1,532 s each on 16 vCPUs (AMD EPYC).", "HSE06 levels in VASP, 4 runs (100 atoms): 147 to 307 s each on 16 vCPUs (AMD EPYC, Intel Xeon).", "r²SCAN optical spectrum in VASP, 4 runs (100 atoms): 512 to 908 s each on 16 vCPUs (AMD EPYC).", "r²SCAN response to a field in VASP, with no result: 93 s on 16 vCPUs (AMD EPYC).", "r²SCAN+rVV10 elastic constants in VASP, with no result: 1,088 s on 16 vCPUs (AMD EPYC)."]}